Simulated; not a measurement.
{"formula": "CsHg", "space_group": "P-1", "property": "Bader charges", "method": {"name": "r²SCAN, with Bader's analysis of the density", "program": "our DFT code", "known_error": "In our tests on over 100 crystals, our DFT code's and VASP's mean charges of an element differed by 0.01 e in the median, and by about 0.3 e at most, in perchlorates, where our DFT code's match a calculation with all the electrons."}, "notes": ["A Bader charge is not an oxidation state: in a salt it's usually smaller, and in an alloy it also counts how the atoms share the space.", "Our own script averages the atoms' charges, and gives any maximum of the density on a bond between two like atoms of a non-metal or metalloid to those atoms.", "Electrons between the atoms, as in an electride, count as an atom's unless the density has a maximum there.", "The values leave out spin–orbit coupling."], "values": {"mean_charges_e": {"Cs": 0.63, "Hg": -0.63}, "mean_basin_volumes_Å3": {"Cs": 48.2, "Hg": 49.5}}, "structure": {"cell": {"a": 7.294, "b": 7.6, "c": 7.683, "alpha": 107.99, "beta": 103.9, "gamma": 91.89}, "sites": [["Cs", "2i", 0.1894, 0.2862, 0.1375], ["Cs", "2i", 0.2573, 0.8401, 0.5538], ["Hg", "2i", 0.3128, 0.3953, 0.7139], ["Hg", "2i", 0.3632, 0.743, 0.0545]], "relaxed_in": "r²SCAN", "starting_structure": "a calculated one from the Materials Project"}, "ground_state": {"method": "r²SCAN", "program": "our DFT code", "energy_above_hull_meV_per_atom": 0, "magnetic_order": "none"}, "run_times": {"this_property": ["Our DFT code, r²SCAN single point with Bader charges (8 atoms, 245 k-points): 25 s on 16 vCPUs (AMD EPYC)."]}}